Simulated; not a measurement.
{"formula": "CoBO3", "space_group": "R-3c", "property": "point defect", "of": {"defect": "Sm on Co's site"}, "method": {"name": "HSE06 supercell at one k-point, with the atoms held where r²SCAN left them after a search in PBEsol, and corrected for its size, with the 4f electrons of Sm held in the core, as many as Sm³⁺ has", "program": "VASP 6.6.1, with our DFT code for the band gap and the permittivities, and pydefect 0.10.1 for the correction", "known_error": "This sort of defect wasn't checked systematically, but donors' levels deeper than 0.1 eV were 0.3 eV from measured ones on average, and anion vacancies' 0.5 eV; any level at which the 4f shell of Sm gains or loses an electron is missing, and so is any charge that needs one."}, "notes": ["VASP then ran HSE06 on one of the defect's structures and on the perfect cell, with the atoms held. Those are the states that were stable in r²SCAN or might become so, and the hybrid hasn't tested any other charge. The valence-band top is the perfect cell's highest level, moved by r²SCAN's step from its k-point to the true top, and the gap of 3.3 eV is HSE06's by our DFT code.", "The 4f electrons of Sm are held in the core, so any band edge, level or trapping that they would bring is left out.", "An electron that might trap itself beside it wasn't sought. Only the nearest neighbours are listed, so longer bonds may be left out. The host's Co may turn high-spin beside a defect, which wasn't sought, so lower states may have been missed.", "HSE06 may make the gap of a non-magnetic compound of Co far too wide, as it does pyrite's by over 1 eV, so levels may lie nearer one edge or both than is given.", "The remaining notes are on the crystal's structure and ground state.", "The gap in r²SCAN is typically 20 to 30% too narrow, by our tests."], "values": {"host_band_gap_eV": 3.27, "stable_charges": [0], "transition_levels": []}, "structure": {"cell": {"a": 4.448, "c": 13.652}, "sites": [["Co", "6b", 0, 0, 0], ["B", "6a", 0, 0, 0.25], ["O", "18e", 0.3086, 0, 0.25]], "relaxed_in": "r²SCAN", "starting_structure": "a calculated one from the Open Quantum Materials Database"}, "ground_state": {"method": "r²SCAN", "program": "our DFT code", "energy_above_hull_meV_per_atom": 42, "magnetic_order": "none"}, "notes_on_the_results": {"notes": ["Charges from +2 to −2 were calculated, in a supercell of 110 atoms whose images lie 9.5 Å apart. There, at one mean-value k-point, away from Γ, VASP relaxed 14 defect structures with PBEsol, and then, with r²SCAN, the best at each charge that the defect held. A relaxation stops, often at its first step in the second functional, once it is predicted to gain under 4 meV more in the first or 8 meV in the second, and that gain is counted. One that runs out of steps may have up to 50 meV left. The size correction (after Kumagai and Oba) uses a static permittivity of 8.8.", "The defect is neutral at every Fermi level, with no level found in the gap. No positive state was found to be stable in the gap. No negative state was found to be stable in the gap.", "Counting from the valence-band top, the study from r²SCAN's energies, in the same gap, has no level in the gap.", "At a charge of 0, it has 6 O at 2.21 Å, where Co had 6 O at 1.92 Å."]}, "run_times": {"this_property": ["Our DFT code, r²SCAN single point (10 atoms, 100 k-points): 5 s on 4 vCPUs (Intel Xeon).", "Our DFT code, HSE06 single point with band energies (10 atoms, 200 k-points, bands at 2 k-points): 50 s on 16 vCPUs (Intel Xeon).", "Our DFT code, r²SCAN single point with band energies (10 atoms, 245 k-points, bands at 4 k-points): 5 s on 4 vCPUs (Intel Xeon).", "Our DFT code, r²SCAN DFPT Γ-point phonons, permittivity and Born charges with their ground state (10 atoms, 320 k-points, further k-points of its own for the field's response): 26 s on 16 vCPUs (Intel Xeon).", "pydefect, finite-size charge corrections, 11 runs: 2 to 3 s each on 4 vCPUs (AMD EPYC), summing to 29 s.", "Its runs, timed or not, include those on the perfect crystal, and the semilocal search for the defect's structures."]}}